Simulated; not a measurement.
{"material": "amorphous Sn₆₈Zr₁₈In₁₄ oxide", "family": "amorphous oxide semiconductors", "design": {"base": "Sn", "second": "Zr", "second_percent": 18, "third": "In", "third_percent": 14, "fourth": null, "fourth_percent": 0}, "nominal_atomic_percent": {"In": 4.78, "O": 65.87, "Sn": 23.21, "Zr": 6.14}, "method": "One cell of this glass, which learned potentials quenched from the melt and DFT then relaxed. One cell's values scatter about the glass's. Springs kept the hot anions from pairing. So fast a quench leaves more disorder than a real glass has, and the composition may really crystallise or unmix. VASP then calculated the cells in r²SCAN+rVV10 at one k-point, without spin. A cell counts as relaxed if no force is over 0.15 eV/Å. A learned potential proposes how the ions follow a strain or a field, and directions in which it slides are pinned. That can leave one cell's modulus a fifth too high. The moduli are Voigt's averages, an upper bound. Neighbours are counted within 1.32 times the cation's usual distance to its three nearest anions, and their means are over the cations. The mean bond length averages each kind of bond's median. The formation energy is from the elements' crystals and molecules, whose runs had their own cutoff and k-meshes, with no correction. The electrons' responses are plain r²SCAN's. ε∞ is from our DFT code, by perturbation theory on a 3×3×3 mesh, with the cells as VASP had relaxed them. The ions' part of κ is VASP's, with Born charges from a finite field at one k-point. The spectrum is VASP's, of independent electrons on a 3×3×3 mesh, with the empty bands raised by HSE06's shift. Tauc's line is fitted where α is 30,000 to 200,000 per cm, and no gap is given where it ends well below the cells' lowest transitions. The index is at 633 nm, from our DFT code's ε∞, with that spectrum's dispersion.", "check_against_measurements": {"summary": "Against measurements on dense films and bulk glasses of oxides and oxynitrides, this method's mean error, and its root-mean-square error in a change, were: density 1% low and 5% (45 cases); Young's modulus 18% low and 21% (29 cases); index 1% high and 3% (34 cases); dielectric constant κ 3% low and 37% (76 cases); Tauc gap 13% low and 23% (31 cases, and 1 with no value). Over amorphous materials of all sorts, they were 1% high and 2% for 50 bond lengths, and 1% high and 13% for 53 coordination numbers. No formation energy or thermal conductivity was compared. Those cases had ε∞ from VASP's finite field at one k-point, so the index and κ with our DFT code's ε∞ haven't been compared with measurements.", "properties": {"density": {"bar": "met", "least_change_taken_as_resolved": "12%"}, "Young's modulus": {"bar": "missed, with an error in a change of 21% (23% among films), against a bar of 11% and 64% for predicting no change", "least_change_taken_as_resolved": "26%"}, "refractive index": {"bar": "missed, with an error in a change of 4.1% among films, against a bar of 3.5% and 19% for predicting no change", "least_change_taken_as_resolved": "7%"}, "dielectric constant κ": {"bar": "missed, with an error in a change of 37% (45% among films), against a bar of 15% and 90% for predicting no change", "least_change_taken_as_resolved": "57%"}, "mean bond length": {"bar": "missed, with an error in a change of 2.7% among films, against a bar of 2% and 22% for predicting no change", "least_change_taken_as_resolved": "4%"}, "mean coordination number": {"bar": "missed, with an error in a change of 13% (15% among films), against a bar of 10% and 69% for predicting no change", "least_change_taken_as_resolved": "17%"}}}, "atoms_in_the_cell": {"In": 6, "O": 67, "Sn": 23, "Zr": 6}, "density_g_per_cm3": 6.517, "youngs_modulus_gpa": 128.269, "mean_coordination": 6.029, "mean_bond_length_angstrom": 2.091, "formation_energy_ev_per_atom": -2.091, "static_dielectric_constant": 16.658, "refractive_index": 2.145, "tauc_gap_ev": 2.845, "bulk_modulus_gpa": 124.442, "shear_modulus_gpa": 48.287, "electronic_dielectric_constant": 4.409, "hse06_gap_between_levels_at_gamma_ev": 2.416, "failures": [], "structure_from_the_learned_potential": {"cubic_cell_side_angstrom": 10.878, "positions_angstrom": {"In": [[4.493, 8.229, 0.277], [1.885, 1.335, 8.424], [7.143, 9.16, 8.927], [7.595, 10.261, 1.107], [10.209, 2.67, 6.694], [6.878, 0.318, 6.231]], "O": [[5.958, 5.57, 10.339], [0.287, 1.879, 2.187], [8.574, 5.447, 9.663], [7.414, 5.725, 4.211], [0.066, 0.842, 7.42], [6.626, 9.128, 6.805], [3.374, 2.613, 0.706], [9.052, 3.068, 8.598], [2.964, 7.28, 9.944], [7.817, 8.539, 0.038], [3.581, 8.273, 6.893], [9.126, 7.438, 5.422], [10.533, 5.387, 4.402], [5.445, 8.053, 9.299], [5.248, 10.399, 4.654], [0.8, 3.389, 8.129], [3.892, 4.617, 9.163], [6.03, 4.202, 7.871], [1.641, 4.475, 10.269], [9.16, 8.366, 8.603], [1.688, 5.097, 5.84], [10.342, 3.356, 0.213], [8.4, 3.587, 6.01], [1.388, 6.396, 7.928], [1.225, 1.178, 10.497], [0.268, 10.277, 4.347], [6.401, 0.133, 10.291], [5.218, 7.326, 2.095], [3.966, 5.739, 6.914], [3.105, 5.612, 3.764], [0.371, 2.63, 4.877], [3.321, 10.029, 0.045], [3.683, 5.48, 1.167], [1.149, 4.648, 1.99], [6.834, 1.743, 7.83], [3.29, 8.711, 4.128], [7.374, 8.663, 3.869], [2.636, 2.713, 3.517], [1.865, 10.539, 2.355], [1.876, 7.906, 1.578], [0.396, 8.551, 6.981], [6.048, 4.408, 1.738], [8.43, 10.831, 8.508], [4.927, 1.331, 2.284], [8.873, 10.508, 5.833], [0.693, 9.174, 9.608], [7.83, 3.051, 0.341], [0.052, 6.416, 10.579], [8.728, 6.324, 1.501], [8.924, 0.787, 0.168], [8.535, 0.295, 2.748], [5.526, 9.786, 1.546], [2.406, 10.294, 7.695], [6.635, 1.764, 4.678], [8.684, 3.539, 2.914], [10.141, 8.183, 3.112], [1.294, 7.451, 4.884], [5.647, 2.569, 10.143], [3.794, 1.205, 9.27], [10.382, 9.507, 0.903], [5.257, 7.168, 4.737], [9.895, 5.299, 7.437], [5.291, 3.896, 4.208], [4.839, 0.862, 6.634], [6.982, 6.431, 7.326], [2.869, 0.602, 4.875], [3.192, 2.813, 7.19]], "Sn": [[4.957, 2.39, 8.106], [2.433, 4.588, 7.714], [9.976, 9.966, 7.555], [7.315, 3.609, 4.33], [9.237, 2.17, 1.584], [7.963, 4.644, 7.724], [7.794, 1.652, 9.593], [9.184, 9.751, 4.013], [1.399, 4.294, 3.982], [1.319, 10.192, 0.413], [5.27, 8.892, 3.367], [3.694, 10.165, 6.131], [1.352, 8.759, 3.332], [4.636, 4.087, 0.108], [1.866, 6.147, 0.586], [4.915, 5.523, 2.967], [7.598, 5.028, 0.517], [10.877, 6.598, 6.243], [9.162, 6.417, 3.434], [2.035, 8.35, 8.346], [1.395, 2.924, 0.773], [1.269, 1.119, 3.809], [7.09, 7.515, 5.643]], "Zr": [[3.197, 6.834, 5.387], [4.58, 1.74, 4.101], [5.205, 6.151, 8.484], [10.53, 4.602, 9.493], [4.591, 0.784, 0.28], [9.761, 8.079, 10.547]]}}, "structure_relaxed_by_dft": {"cubic_cell_side_angstrom": 10.868, "positions_angstrom": {"In": [[4.472, 8.223, 0.281], [1.883, 1.332, 8.408], [7.129, 9.147, 8.917], [7.587, 10.251, 1.118], [10.197, 2.656, 6.685], [6.876, 0.317, 6.228]], "O": [[5.953, 5.565, 10.317], [0.285, 1.871, 2.183], [8.568, 5.45, 9.654], [7.405, 5.726, 4.202], [0.061, 0.834, 7.418], [6.607, 9.117, 6.796], [3.362, 2.607, 0.701], [9.046, 3.068, 8.592], [2.955, 7.269, 9.934], [7.796, 8.528, 0.047], [3.592, 8.262, 6.896], [9.116, 7.433, 5.417], [10.527, 5.38, 4.395], [5.428, 8.056, 9.291], [5.252, 10.393, 4.652], [0.797, 3.379, 8.118], [3.899, 4.593, 9.144], [6.024, 4.2, 7.845], [1.643, 4.473, 10.253], [9.144, 8.334, 8.586], [1.685, 5.083, 5.838], [10.326, 3.368, 0.219], [8.399, 3.597, 6.003], [1.382, 6.384, 7.927], [1.205, 1.191, 10.476], [0.268, 10.27, 4.348], [6.4, 0.142, 10.294], [5.22, 7.316, 2.092], [3.958, 5.731, 6.913], [3.103, 5.6, 3.763], [0.366, 2.62, 4.867], [3.302, 10.025, 0.044], [3.682, 5.469, 1.167], [1.152, 4.644, 1.993], [6.833, 1.741, 7.827], [3.288, 8.705, 4.125], [7.369, 8.662, 3.855], [2.638, 2.706, 3.514], [1.857, 10.528, 2.348], [1.901, 7.887, 1.592], [0.398, 8.539, 6.967], [6.049, 4.409, 1.736], [8.428, 10.812, 8.516], [4.951, 1.352, 2.282], [8.866, 10.479, 5.838], [0.675, 9.181, 9.585], [7.814, 3.046, 0.343], [0.051, 6.41, 10.576], [8.726, 6.32, 1.49], [8.924, 0.785, 0.176], [8.537, 0.303, 2.758], [5.505, 9.785, 1.542], [2.407, 10.28, 7.685], [6.636, 1.768, 4.684], [8.676, 3.544, 2.914], [10.136, 8.17, 3.111], [1.299, 7.438, 4.874], [5.638, 2.559, 10.136], [3.789, 1.199, 9.251], [10.373, 9.484, 0.908], [5.252, 7.168, 4.738], [9.883, 5.306, 7.434], [5.282, 3.896, 4.207], [4.832, 0.869, 6.623], [6.975, 6.43, 7.322], [2.865, 0.591, 4.867], [3.189, 2.807, 7.162]], "Sn": [[4.95, 2.395, 8.098], [2.43, 4.575, 7.709], [9.971, 9.947, 7.561], [7.307, 3.615, 4.331], [9.228, 2.176, 1.584], [7.958, 4.641, 7.721], [7.794, 1.651, 9.588], [9.18, 9.74, 4.011], [1.403, 4.285, 3.984], [1.302, 10.204, 0.405], [5.267, 8.889, 3.362], [3.697, 10.153, 6.127], [1.349, 8.752, 3.327], [4.632, 4.076, 0.106], [1.865, 6.141, 0.593], [4.907, 5.516, 2.955], [7.592, 5.025, 0.509], [10.865, 6.594, 6.234], [9.158, 6.401, 3.422], [2.028, 8.338, 8.34], [1.388, 2.927, 0.769], [1.267, 1.113, 3.801], [7.087, 7.508, 5.635]], "Zr": [[3.203, 6.829, 5.382], [4.578, 1.742, 4.105], [5.201, 6.155, 8.472], [10.526, 4.608, 9.473], [4.592, 0.784, 0.287], [9.739, 8.06, 10.539]]}}, "run_times": ["r²SCAN response to a field in our DFT code, 4 runs (97 to 102 atoms): 28 to 32 s each on one H100."]}